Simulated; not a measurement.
{"formula": "Sr2Zn3(PO4)2(TeO3)2", "space_group": "P2_1/c", "property": "large polarons", "method": {"name": "r²SCAN, by Fröhlich's model and Feynman's solution of it, from the band masses, the Born charges and the vibrations at Γ", "program": "dft", "known_error": "In our tests on six simple semiconductors and halides, the electrons' coupling lay within 20% of the value that follows from measurements in five (listed by Devreese, arXiv:cond-mat/0004497) and was half of it in CuCl (whose measured phonon we took from memory), and holes, edges of d or f bands and compounds of Pb, Bi or Po weren't tested."}, "notes": ["Spin–orbit coupling is left out. Where an edge is made of the levels of Te, other than s levels, it can change that carrier's mass severalfold, and the other values change with the mass.", "Masses are in electron masses, at the polar phonons' energy from each band edge, and α is the Fröhlich coupling. The model leaves out short-range forces, which can trap a carrier whatever its α.", "Here k is in the reciprocal vectors of the cell that is given.", "The remaining notes are on the crystal's structure and ground state.", "The gap in r²SCAN is typically 20 to 30% too narrow, by our tests."], "caution": "Some of these results are doubtful; see the notes after them.", "values": {"electron_frohlich_coupling": null, "electron_polaron_binding_meV": null, "electron_polaron_mass_m_e": null, "hole_frohlich_coupling": null, "hole_polaron_binding_meV": null, "hole_polaron_mass_m_e": null, "mean_longitudinal_polar_phonon_meV": null}, "structure": {"cell": {"a": 5.232, "b": 7.83, "c": 15.321, "beta": 90.85}, "sites": [["Sr", "4e", 0.4998, 0.0487, 0.7984], ["Zn", "2a", 0, 0, 0], ["Zn", "4e", 0.0111, 0.1128, 0.3827], ["P", "4e", 0.0476, 0.2389, 0.1932], ["Te", "4e", 0.4901, 0.2284, 0.5087], ["O", "4e", 0.1147, 0.1097, 0.1216], ["O", "4e", 0.1596, 0.0842, 0.67], ["O", "4e", 0.2035, 0.1844, 0.2767], ["O", "4e", 0.2381, 0.7426, 0.2888], ["O", "4e", 0.2482, 0.7357, 0.5735], ["O", "4e", 0.2921, 0.0486, 0.4595], ["O", "4e", 0.2937, 0.1031, 0.9467]], "relaxed_in": "r²SCAN", "starting_structure": "a measured one from the Crystallography Open Database"}, "ground_state": {"method": "r²SCAN", "program": "dft", "energy_above_hull_meV_per_atom": 0, "magnetic_order": "none"}, "notes_on_the_results": {"notes": ["A vibration at Γ is imaginary, at 66i cm⁻¹, so the crystal would distort. That vibration's kinetic energy is 56% Zn and 34% O.", "ε∞ is 3.33. What follows is for the undistorted crystal, and leaves out any vibration that stays imaginary with the long wave's own field. By the others, 1/ε∞ − 1/ε₀, as a mean over directions, is 0.208. The longitudinal polar modes that screen most lie between 20 and 131 meV. One mean stands for them only roughly. Of all this, only ε∞ counts as a value.", "Electrons, at the zone-boundary point k = (0.5, 0, 0): the conductivity mass is 1.4, and α uses ⟨√m⟩² = 1.5. Summed over the polar modes, α is 4.61, and with a mean phonon of 46 meV the length √(ħ/2mω) is 7.5 Å. The polaron is bound by 229 meV, and its mass is 5.3. None of these numbers for the electrons counts as a value, since the crystal would distort.", "Holes, at a point near k = (0.11, 0.33, 0.36): their bands are flat in some direction, so they have no mass, and the model doesn't apply."]}, "run_times": {"this_property": ["r²SCAN DFPT Γ-point phonons, permittivity and Born charges with their ground state (46 atoms, 16 k-points, further k-points of its own for the field's response): 7.8 min on 16 vCPUs (Intel Xeon).", "r²SCAN single point with band energies, 5 runs (46 atoms, 16 k-points): from 11 s (bands at 1 k-point) to 3.1 min (bands at 196 k-points) on 16 vCPUs (Intel Xeon), summing to 7.9 min.", "Together these used 4.2 vCPU-hours."]}}